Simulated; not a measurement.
{"formula": "Cs5AgBr4", "space_group": "I4/mmm", "property": "spin–orbit splittings at the band edges", "method": {"name": "r²SCAN with spin–orbit coupling", "program": "dft", "known_error": "In our tests on 11 semiconductors with no atom heavier than tellurium, r²SCAN's split-off energies were typically 5% under the measured ones (in Carrier and Wei, arXiv:cond-mat/0403409), while its gaps are usually too narrow, and its spin splittings have had only one test against measurement (Sakano et al., arXiv:1205.3005)."}, "notes": ["The bands, and so the gap, were made self-consistent with spin–orbit coupling, with no atom moved.", "The crystal has an inversion, which with time reversal keeps every level twofold, so no band's spins are split.", "Coordinates of k are in the reciprocal axes of the conventional cell.", "The remaining notes are on the crystal's structure and ground state.", "r²SCAN+rVV10 puts Cu's and Ag's filled d levels too high, so such a compound's gap is typically 1 to 2 eV too narrow, and can close."], "structure": {"cell": {"a": 5.13, "c": 36.317}, "sites": [["Cs", "2a", 0, 0, 0], ["Cs", "4e", 0, 0, 0.2], ["Cs", "4e", 0, 0, 0.3984], ["Ag", "2b", 0, 0, 0.5], ["Br", "4e", 0, 0, 0.1003], ["Br", "4e", 0, 0, 0.2993]], "relaxed_in": "r²SCAN+rVV10", "starting_structure": "a calculated one from the Alexandria database"}, "values": {"r²SCAN_gap_without_the_coupling_eV": 1.76, "r²SCAN_gap_with_the_coupling_eV": 1.76, "valence_top_at": "zone-boundary point k = (0.5, 0, 0.5)", "conduction_bottom_at": "zone-boundary point k = (0.5, 0, 0.5)", "valence_spin_splitting_meV": 0, "valence_spin_splitting_coefficient_α_eV_Å": 0, "conduction_spin_splitting_meV": 0, "conduction_spin_splitting_coefficient_α_eV_Å": 0}, "ground_state": {"method": "r²SCAN+rVV10", "program": "dft", "energy_above_hull_meV_per_atom": 84, "magnetic_order": "none"}, "notes_on_the_results": {"notes": ["Without the coupling, neither edge is a threefold level that lies clear of the other bands, so no split-off energy is given."]}, "run_times": {"this_property": ["r²SCAN single point, 2 runs (10 atoms): 9 s (25 k-points) and 14 s (81 k-points) on 4 vCPUs (Intel Xeon).", "r²SCAN single point with band energies, 2 runs (10 atoms, 25 k-points): 8 s (bands at 13 k-points) and 10 s (bands at 30 k-points) on 4 vCPUs (AMD EPYC).", "r²SCAN+SOC single point with band energies (10 atoms, 25 k-points, with a search for the band edges over many further k-points): 19 s on 16 vCPUs (Intel Xeon).", "Together these used 7.8 vCPU-minutes."]}}